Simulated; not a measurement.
{"material": "amorphous Si₀.₇Hf₀.₃O₂ on InSb", "family": "amorphous insulators on silicon, germanium and other cubic channels", "design": {"channel": "InSb", "host": "Si", "guest": "Hf", "share": 0.3, "nitrogen": 0}, "what": "one periodic stack of amorphous Si₀.₇Hf₀.₃O₂ and InSb(001), with two interfaces", "formula": "Hf19In48O140Sb40Si45", "method": "A stack is periodic, with two abrupt interfaces on InSb(001), and has no native oxide, interlayer, hydrogen or fixed charge. Both of the channel's faces end in In. The insulator has just enough extra anions to take the electrons of the faces' cut bonds. The insulator was melted and quenched between the faces by the learned potential PET-MAD, with every mass set to 25 u, under restraints that keep the channel whole, its back bonds free of anions, the anions apart and the film unpolarised. Then r²SCAN relaxed it for up to about eight steps at one k-point, with the channel's inner planes held, and lined up the two sides by the potentials at their atoms. The insulator's edges are medians over 6 cells of the glass alone, which PET-MAD quenched and r²SCAN relaxed. They are from PBE0 with 1/ε∞ of exact exchange, in one snapshot of PET-MAD's zero-point and 300 K vibrations. The channel's edges are HSE06's at r²SCAN's lattice, with the valence edge raised as spin–orbit coupling raises r²SCAN's. The code is our DFT code, but for the channel's lattice and spin–orbit shift and the glass's ε∞, which are VASP's.", "check_against_measurements": {"summary": "This method failed its check, against internal photoemission from one group on 12 channels and photoemission from seven groups on silicon. Between channels, a change in the insulator's conduction edge over the channel's valence edge was 0.68 eV off (root mean square), where 0.5 was allowed and predicting no change gives 0.70. A change of insulator was 0.69 eV off for electrons, against 0.64, and 0.87 for holes, against 0.92. Without silica, both were about twice as far off as predicting no change. Against internal photoemission, the conduction edges of insulators other than silica lay 0.5 eV too low on silicon, on average, and 0.5 eV too high on germanium. Barriers for holes were 0.7 eV too high on average, and Al₂O₃'s and HfO₂'s on silicon 0.9 to 2.3 eV too high. Nine of the alloy channels weren't compared, SiGe among them. The channel's gap, which the barrier for electrons subtracts, is unchecked, as are the density, the permittivity and the bonds.", "properties": {}}, "caveats": ["The potential feels no long-range field, and it sets where the ions near the interface end up, and so the interface's dipole. Melting eight pairs again in r²SCAN moved their mean barriers by up to 0.7 eV, and the standard errors leave that out.", "A stack has a gap if r²SCAN gives it over 0.3 eV at its one k-point. The others are averaged in, and the mean is unsound if they are the majority.", "By our own rule, a cell is partly crystallised if its cations' strongest Bragg peak is over half a perfect crystal's. Glassy ones have 0.15 to 0.4 of it, and some lie between.", "The hybrid's gaps of these glasses can miss those of real films by about 2 eV either way. Silica's is 9.9 eV against a measured 8.9 (Afanas'ev and Stesmans, 2000)."], "caution": "Some of these results are doubtful; see the notes after them.", "this_stack": {"electron_barrier_ev": 4.552, "hole_barrier_ev": 3.878, "r2scan_gap_at_one_k_point_ev": 0.076}, "mean_of_all_stacks": {"electron_barrier_ev": 4.576, "hole_barrier_ev": 3.854, "percent_with_a_gap": 80.0}, "partly_crystallised": false, "strongest_bragg_peak_of_the_cations": 0.154, "mean_atom_of_the_channel_faces": {"bonds_to_insulator_anions": 2.375, "bonds_to_insulator_cations": 0.062, "bonds_along_the_face": 0.125, "share_with_under_four_bonds": 0.062}, "largest_force_left_ev_angstrom": 0.049, "quench_ps": 14.1, "structure_from_learned_potential": {"lattice_angstrom": [[13.113, 0.0, 0.0], [0.0, 13.113, 0.0], [0.0, 0.0, 35.698]], "sites_fractional": [["In", 0.9632, 0.9955, 0.4491], ["In", 0.2683, 0.2521, 0.4598], ["In", 0.9928, 0.4869, 0.4447], ["In", 0.2888, 0.7936, 0.4686], ["In", 0.5389, 0.9789, 0.4479], ["In", 0.7068, 0.2311, 0.4813], ["In", 0.5306, 0.5334, 0.4569], ["In", 0.7536, 0.7711, 0.4728], ["Sb", 0.1388, 0.3664, 0.4099], ["Sb", 0.3953, 0.1197, 0.4159], ["Sb", 0.1249, 0.873, 0.4168], ["Sb", 0.3688, 0.6335, 0.4165], ["Sb", 0.6352, 0.3702, 0.4197], ["Sb", 0.8576, 0.1526, 0.4137], ["Sb", 0.6593, 0.8569, 0.4033], ["Sb", 0.8677, 0.6415, 0.4181], ["In", 0.0004, 0.2487, 0.3667], ["In", 0.2532, 0.0036, 0.3707], ["In", 0.0019, 0.7506, 0.3683], ["In", 0.2543, 0.505, 0.3676], ["In", 0.5062, 0.2534, 0.369], ["In", 0.7599, 0.0124, 0.3659], ["In", 0.4993, 0.7502, 0.368], ["In", 0.7538, 0.5021, 0.3697], ["Sb", 0.125, 0.125, 0.3214], ["Sb", 0.375, 0.375, 0.3214], ["Sb", 0.125, 0.625, 0.3214], ["Sb", 0.375, 0.875, 0.3214], ["Sb", 0.625, 0.125, 0.3214], ["Sb", 0.875, 0.375, 0.3214], ["Sb", 0.625, 0.625, 0.3214], ["Sb", 0.875, 0.875, 0.3214], ["In", 0.0, 0.0, 0.2755], ["In", 0.25, 0.25, 0.2755], ["In", 0.0, 0.5, 0.2755], ["In", 0.25, 0.75, 0.2755], ["In", 0.5, 0.0, 0.2755], ["In", 0.75, 0.25, 0.2755], ["In", 0.5, 0.5, 0.2755], ["In", 0.75, 0.75, 0.2755], ["Sb", 0.125, 0.375, 0.2296], ["Sb", 0.375, 0.125, 0.2296], ["Sb", 0.125, 0.875, 0.2296], ["Sb", 0.375, 0.625, 0.2296], ["Sb", 0.625, 0.375, 0.2296], ["Sb", 0.875, 0.125, 0.2296], ["Sb", 0.625, 0.875, 0.2296], ["Sb", 0.875, 0.625, 0.2296], ["In", 0.0, 0.25, 0.1837], ["In", 0.25, 0.0, 0.1837], ["In", 0.0, 0.75, 0.1837], ["In", 0.25, 0.5, 0.1837], ["In", 0.5, 0.25, 0.1837], ["In", 0.75, 0.0, 0.1837], ["In", 0.5, 0.75, 0.1837], ["In", 0.75, 0.5, 0.1837], ["Sb", 0.125, 0.125, 0.1377], ["Sb", 0.375, 0.375, 0.1377], ["Sb", 0.125, 0.625, 0.1377], ["Sb", 0.375, 0.875, 0.1377], ["Sb", 0.625, 0.125, 0.1377], ["Sb", 0.875, 0.375, 0.1377], ["Sb", 0.625, 0.625, 0.1377], ["Sb", 0.875, 0.875, 0.1377], ["In", 0.9907, 0.0094, 0.0881], ["In", 0.2328, 0.2656, 0.091], ["In", 1.0, 0.5019, 0.0919], ["In", 0.2458, 0.7534, 0.0938], ["In", 0.4964, 0.0002, 0.0912], ["In", 0.7519, 0.2475, 0.0912], ["In", 0.5058, 0.4915, 0.0943], ["In", 0.7422, 0.7616, 0.0909], ["Sb", 0.1226, 0.3962, 0.0427], ["Sb", 0.3719, 0.1401, 0.0533], ["Sb", 0.1181, 0.8686, 0.0484], ["Sb", 0.362, 0.6052, 0.0551], ["Sb", 0.6142, 0.3621, 0.0467], ["Sb", 0.8596, 0.1297, 0.0394], ["Sb", 0.6076, 0.8678, 0.0435], ["Sb", 0.8799, 0.6406, 0.0491], ["In", 0.9623, 0.3004, 0.002], ["In", 0.2627, 0.9918, 0.014], ["In", 0.9905, 0.7609, 0.9954], ["In", 0.2867, 0.5042, 0.9903], ["In", 0.5266, 0.1943, 0.9993], ["In", 0.6768, 0.0298, 0.9943], ["In", 0.4977, 0.6936, 0.0051], ["In", 0.7416, 0.5081, 0.0154], ["O", 0.5778, 0.5138, 0.5791], ["O", 0.8199, 0.2692, 0.8591], ["O", 0.7861, 0.5719, 0.9463], ["Si", 0.0384, 0.6806, 0.5764], ["O", 0.7662, 0.5329, 0.5343], ["O", 0.0631, 0.1937, 0.6844], ["O", 0.3093, 0.2504, 0.7376], ["O", 0.3903, 0.7858, 0.7585], ["O", 0.8151, 0.6335, 0.5942], ["Si", 0.5821, 0.1772, 0.564], ["O", 0.9593, 0.0668, 0.9507], ["O", 0.636, 0.6228, 0.9861], ["Si", 0.5356, 0.7593, 0.4882], ["O", 0.2065, 0.3412, 0.6837], ["Si", 0.4425, 0.9622, 0.8735], ["O", 0.4093, 0.9509, 0.9955], ["Si", 0.8462, 0.9659, 0.8738], ["O", 0.0139, 0.0493, 0.5081], ["O", 0.9944, 0.8354, 0.7795], ["O", 0.4342, 0.0094, 0.7117], ["Si", 0.2865, 0.069, 0.9325], ["O", 0.5862, 0.0806, 0.7865], ["O", 0.3426, 0.9034, 0.8588], ["Hf", 0.242, 0.8608, 0.5582], ["Hf", 0.2103, 0.0583, 0.6172], ["O", 0.4671, 0.0598, 0.8477], ["O", 0.7893, 0.8287, 0.6053], ["Si", 0.9114, 0.3519, 0.5241], ["O", 0.9551, 0.6428, 0.5443], ["O", 0.0246, 0.1729, 0.8868], ["O", 0.0998, 0.9971, 0.6709], ["O", 0.9877, 0.2926, 0.8134], ["O", 0.0427, 0.3621, 0.6418], ["O", 0.7652, 0.9798, 0.9484], ["Si", 0.7834, 0.2019, 0.895], ["O", 0.5392, 0.2035, 0.7163], ["Si", 0.8925, 0.9623, 0.9499], ["O", 0.8707, 0.0202, 0.6582], ["O", 0.0855, 0.5738, 0.5926], ["Si", 0.276, 0.3615, 0.7213], ["O", 0.0438, 0.2471, 0.9567], ["O", 0.6089, 0.7115, 0.5715], ["Si", 0.7743, 0.7529, 0.6962], ["Si", 0.8237, 0.9721, 0.6959], ["O", 0.2015, 0.4256, 0.7495], ["Si", 0.48, 0.1139, 0.8056], ["Hf", 0.9299, 0.1624, 0.8303], ["O", 0.3984, 0.9962, 0.9196], ["O", 0.2114, 0.8969, 0.617], ["Si", 0.9501, 0.8215, 0.738], ["Si", 0.0834, 0.4603, 0.7427], ["O", 0.4948, 0.5884, 0.702], ["O", 0.2999, 0.7324, 0.5277], ["Hf", 0.5767, 0.3339, 0.9089], ["O", 0.4782, 0.6694, 0.5112], ["O", 0.2355, 0.2028, 0.523], ["Si", 0.4932, 0.3321, 0.8359], ["O", 0.3554, 0.3778, 0.4762], ["Hf", 0.7568, 0.4257, 0.8494], ["O", 0.1589, 0.5441, 0.9635], ["O", 0.7863, 0.7361, 0.5288], ["Si", 0.1353, 0.6312, 0.9326], ["O", 0.9219, 0.9321, 0.7208], ["O", 0.9418, 0.4566, 0.9221], ["O", 0.9776, 0.7412, 0.6109], ["Hf", 0.5648, 0.5968, 0.8768], ["O", 0.3942, 0.6161, 0.9654], ["O", 0.1722, 0.3495, 0.5703], ["O", 0.7101, 0.3565, 0.594], ["Hf", 0.3994, 0.1536, 0.7063], ["O", 0.489, 0.2379, 0.8077], ["O", 0.5093, 0.482, 0.7623], ["O", 0.4945, 0.7823, 0.6822], ["Hf", 0.1766, 0.2465, 0.8788], ["O", 0.9364, 0.4023, 0.5647], ["O", 0.2953, 0.2028, 0.5955], ["O", 0.525, 0.5991, 0.8235], ["O", 0.3232, 0.3543, 0.9849], ["Si", 0.1319, 0.6767, 0.715], ["Si", 0.7532, 0.0081, 0.5003], ["O", 0.8355, 0.4061, 0.9808], ["O", 0.3653, 0.3432, 0.5485], ["O", 0.9644, 0.2374, 0.5275], ["O", 0.5366, 0.8924, 0.8846], ["O", 0.0243, 0.4704, 0.7818], ["Si", 0.3984, 0.4214, 0.5151], ["O", 0.9179, 0.9749, 0.8375], ["O", 0.2156, 0.9598, 0.8025], ["O", 0.8424, 0.7069, 0.6625], ["O", 0.2197, 0.2208, 0.8272], ["O", 0.2835, 0.3079, 0.9131], ["O", 0.5736, 0.4003, 0.6995], ["O", 0.0859, 0.1315, 0.6127], ["O", 0.3526, 0.5951, 0.7858], ["O", 0.4634, 0.2917, 0.877], ["O", 0.5689, 0.9292, 0.9549], ["Hf", 0.15, 0.8454, 0.6645], ["Si", 0.3088, 0.7078, 0.7768], ["O", 0.7464, 0.3992, 0.9104], ["O", 0.7894, 0.3375, 0.5158], ["O", 0.6057, 0.6832, 0.4614], ["Si", 0.9296, 0.1205, 0.5307], ["O", 0.1846, 0.1122, 0.459], ["O", 0.1231, 0.7624, 0.5638], ["O", 0.8221, 0.1402, 0.7936], ["O", 0.2689, 0.7608, 0.8151], ["Si", 0.0243, 0.4704, 0.8879], ["O", 0.4169, 0.2181, 0.6565], ["O", 0.5233, 0.072, 0.5517], ["O", 0.4101, 0.0554, 0.6116], ["O", 0.6672, 0.2064, 0.9078], ["O", 0.049, 0.7768, 0.7133], ["Hf", 0.4034, 0.8654, 0.7122], ["Hf", 0.222, 0.1142, 0.7885], ["O", 0.6573, 0.0642, 0.4786], ["O", 0.4308, 0.6635, 0.8927], ["O", 0.9133, 0.918, 0.9078], ["O", 0.9225, 0.8971, 0.9856], ["O", 0.3748, 0.0918, 0.7827], ["Si", 0.0845, 0.3178, 0.6807], ["O", 0.5703, 0.9192, 0.5944], ["Si", 0.4888, 0.4739, 0.7179], ["O", 0.2526, 0.1123, 0.6719], ["O", 0.563, 0.6386, 0.6369], ["O", 0.7097, 0.2723, 0.7327], ["O", 0.6647, 0.261, 0.659], ["O", 0.3749, 0.4284, 0.7107], ["O", 0.337, 0.1605, 0.9579], ["Si", 0.949, 0.409, 0.8095], ["Hf", 0.0602, 0.4267, 0.5927], ["O", 0.6683, 0.6915, 0.6995], ["O", 0.7512, 0.777, 0.9564], ["O", 0.5488, 0.481, 0.9103], ["O", 0.4089, 0.8005, 0.9467], ["O", 0.8243, 0.1136, 0.5057], ["Si", 0.4746, 0.9824, 0.5796], ["Hf", 0.1689, 0.0594, 0.5085], ["O", 0.481, 0.2871, 0.9512], ["O", 0.8289, 0.4182, 0.8006], ["Si", 0.4524, 0.53, 0.7985], ["Hf", 0.051, 0.9353, 0.815], ["Si", 0.6228, 0.2867, 0.7007], ["Si", 0.5447, 0.6263, 0.5924], ["Si", 0.724, 0.255, 0.6191], ["O", 0.45, 0.8381, 0.4702], ["O", 0.7434, 0.9016, 0.8719], ["O", 0.677, 0.1609, 0.5932], ["O", 0.2067, 0.0188, 0.5626], ["O", 0.1755, 0.6955, 0.6736], ["Hf", 0.7069, 0.1401, 0.759], ["O", 0.0843, 0.5765, 0.8955], ["O", 0.6128, 0.2543, 0.5302], ["Hf", 0.6633, 0.4242, 0.5485], ["Si", 0.8279, 0.454, 0.938], ["O", 0.7519, 0.8728, 0.6888], ["Si", 0.8537, 0.7313, 0.6184], ["O", 0.8222, 0.0895, 0.8779], ["O", 0.7349, 0.9677, 0.5411], ["O", 0.4218, 0.6442, 0.5812], ["O", 0.2116, 0.6947, 0.7487], ["O", 0.7572, 0.0511, 0.7199], ["O", 0.8506, 0.7477, 0.7331], ["O", 0.3438, 0.5311, 0.5256], ["Si", 0.829, 0.6319, 0.5486], ["Si", 0.2462, 0.8699, 0.8338], ["O", 0.0754, 0.5701, 0.7218], ["O", 0.0307, 0.3747, 0.7161], ["O", 0.6319, 0.7012, 0.9145], ["Si", 0.3505, 0.2844, 0.9493], ["O", 0.2208, 0.9125, 0.5038], ["Si", 0.1425, 0.0978, 0.6937], ["Si", 0.3818, 0.6435, 0.5383], ["O", 0.8608, 0.2227, 0.9297], ["O", 0.9463, 0.4689, 0.8511], ["O", 0.4968, 0.2359, 0.5898], ["Si", 0.3663, 0.6893, 0.9288], ["Hf", 0.6662, 0.8626, 0.917], ["O", 0.2342, 0.1073, 0.8954], ["Si", 0.9776, 0.1756, 0.9296], ["O", 0.9709, 0.4139, 0.4926], ["O", 0.6186, 0.8345, 0.5071], ["O", 0.1347, 0.8661, 0.8536], ["O", 0.2442, 0.6885, 0.922], ["Si", 0.7045, 0.6653, 0.9504], ["Si", 0.2647, 0.2766, 0.5582], ["Hf", 0.68, 0.843, 0.5668], ["O", 0.5226, 0.4439, 0.5102], ["O", 0.1006, 0.3776, 0.8825], ["O", 0.2633, 0.8755, 0.6949], ["O", 0.614, 0.3663, 0.8457], ["O", 0.3881, 0.908, 0.5633], ["O", 0.9135, 0.0784, 0.5721], ["O", 0.4238, 0.4279, 0.8233], ["Hf", 0.9369, 0.1168, 0.6244], ["O", 0.1619, 0.09, 0.7377], ["O", 0.8227, 0.9284, 0.4753], ["Si", 0.4454, 0.9165, 0.955], ["O", 0.2218, 0.9966, 0.9589], ["Si", 0.4111, 0.1823, 0.6145], ["Si", 0.5563, 0.676, 0.6794], ["O", 0.0561, 0.714, 0.9485], ["O", 0.7105, 0.5602, 0.8613], ["O", 0.8437, 0.2312, 0.6271], ["O", 0.0613, 0.0881, 0.8086]]}, "structure_after_r2scan": {"lattice_angstrom": [[13.113, 0.0, 0.0], [0.0, 13.113, 0.0], [0.0, 0.0, 35.698]], "sites_fractional": [["In", 0.9639, 0.9911, 0.4496], ["In", 0.2634, 0.2447, 0.4599], ["In", 0.9946, 0.4832, 0.4448], ["In", 0.2852, 0.7874, 0.4674], ["In", 0.5345, 0.9736, 0.4501], ["In", 0.7054, 0.2246, 0.4801], ["In", 0.5286, 0.5294, 0.4563], ["In", 0.7511, 0.7662, 0.4709], ["Sb", 0.1409, 0.3655, 0.4099], ["Sb", 0.3954, 0.1157, 0.4167], ["Sb", 0.1232, 0.8698, 0.4166], ["Sb", 0.3683, 0.6288, 0.4156], ["Sb", 0.6338, 0.3678, 0.4198], ["Sb", 0.8604, 0.1505, 0.4145], ["Sb", 0.6556, 0.8576, 0.4028], ["Sb", 0.8689, 0.6365, 0.4184], ["In", 0.0007, 0.25, 0.3672], ["In", 0.2512, 0.0026, 0.3713], ["In", 0.9999, 0.7488, 0.3684], ["In", 0.2533, 0.5036, 0.367], ["In", 0.5049, 0.2522, 0.3696], ["In", 0.7601, 0.0134, 0.3662], ["In", 0.4966, 0.7478, 0.3679], ["In", 0.7515, 0.4994, 0.3702], ["Sb", 0.125, 0.125, 0.3214], ["Sb", 0.375, 0.375, 0.3214], ["Sb", 0.125, 0.625, 0.3214], ["Sb", 0.375, 0.875, 0.3214], ["Sb", 0.625, 0.125, 0.3214], ["Sb", 0.875, 0.375, 0.3214], ["Sb", 0.625, 0.625, 0.3214], ["Sb", 0.875, 0.875, 0.3214], ["In", 0.0, 0.0, 0.2755], ["In", 0.25, 0.25, 0.2755], ["In", 0.0, 0.5, 0.2755], ["In", 0.25, 0.75, 0.2755], ["In", 0.5, 0.0, 0.2755], ["In", 0.75, 0.25, 0.2755], ["In", 0.5, 0.5, 0.2755], ["In", 0.75, 0.75, 0.2755], ["Sb", 0.125, 0.375, 0.2296], ["Sb", 0.375, 0.125, 0.2296], ["Sb", 0.125, 0.875, 0.2296], ["Sb", 0.375, 0.625, 0.2296], ["Sb", 0.625, 0.375, 0.2296], ["Sb", 0.875, 0.125, 0.2296], ["Sb", 0.625, 0.875, 0.2296], ["Sb", 0.875, 0.625, 0.2296], ["In", 0.0, 0.25, 0.1837], ["In", 0.25, 0.0, 0.1837], ["In", 0.0, 0.75, 0.1837], ["In", 0.25, 0.5, 0.1837], ["In", 0.5, 0.25, 0.1837], ["In", 0.75, 0.0, 0.1837], ["In", 0.5, 0.75, 0.1837], ["In", 0.75, 0.5, 0.1837], ["Sb", 0.125, 0.125, 0.1377], ["Sb", 0.375, 0.375, 0.1377], ["Sb", 0.125, 0.625, 0.1377], ["Sb", 0.375, 0.875, 0.1377], ["Sb", 0.625, 0.125, 0.1377], ["Sb", 0.875, 0.375, 0.1377], ["Sb", 0.625, 0.625, 0.1377], ["Sb", 0.875, 0.875, 0.1377], ["In", 0.9889, 0.0121, 0.0875], ["In", 0.2318, 0.2678, 0.0911], ["In", 0.9968, 0.505, 0.0913], ["In", 0.2437, 0.756, 0.0931], ["In", 0.4948, 0.0019, 0.0903], ["In", 0.7501, 0.2506, 0.0902], ["In", 0.5002, 0.4973, 0.0935], ["In", 0.7419, 0.7618, 0.09], ["Sb", 0.1225, 0.399, 0.0412], ["Sb", 0.3726, 0.1449, 0.0502], ["Sb", 0.1181, 0.873, 0.0466], ["Sb", 0.3601, 0.611, 0.0519], ["Sb", 0.6121, 0.3683, 0.0451], ["Sb", 0.8591, 0.1332, 0.0371], ["Sb", 0.607, 0.8685, 0.0409], ["Sb", 0.8811, 0.6443, 0.0458], ["In", 0.9613, 0.3059, 0.9984], ["In", 0.2612, 0.9972, 0.0111], ["In", 0.994, 0.768, 0.9924], ["In", 0.2862, 0.5055, 0.9873], ["In", 0.5311, 0.2013, 0.9981], ["In", 0.677, 0.0335, 0.9928], ["In", 0.4963, 0.6969, 0.9999], ["In", 0.7402, 0.5132, 0.0125], ["O", 0.5748, 0.5066, 0.5762], ["O", 0.8219, 0.2744, 0.856], ["O", 0.79, 0.5807, 0.941], ["Si", 0.0338, 0.6744, 0.5731], ["O", 0.7621, 0.526, 0.5307], ["O", 0.0539, 0.1841, 0.6801], ["O", 0.2928, 0.2376, 0.7375], ["O", 0.3839, 0.7765, 0.7541], ["O", 0.8106, 0.6245, 0.5915], ["Si", 0.578, 0.1701, 0.5628], ["O", 0.9598, 0.0727, 0.9481], ["O", 0.6366, 0.6251, 0.9814], ["Si", 0.532, 0.7535, 0.4865], ["O", 0.2007, 0.329, 0.6816], ["Si", 0.4386, 0.9592, 0.8702], ["O", 0.4052, 0.9507, 0.9922], ["Si", 0.8481, 0.9712, 0.8716], ["O", 0.0111, 0.0413, 0.5087], ["O", 0.9943, 0.837, 0.7757], ["O", 0.4326, 0.9984, 0.7071], ["Si", 0.2861, 0.0706, 0.9294], ["O", 0.5859, 0.0756, 0.7846], ["O", 0.3418, 0.8963, 0.8549], ["Hf", 0.2382, 0.8552, 0.5563], ["Hf", 0.2064, 0.0513, 0.6155], ["O", 0.458, 0.0568, 0.8435], ["O", 0.7847, 0.8187, 0.6035], ["Si", 0.9096, 0.3414, 0.5225], ["O", 0.95, 0.6363, 0.5411], ["O", 0.0277, 0.1775, 0.8842], ["O", 0.0921, 0.9903, 0.6667], ["O", 0.9881, 0.2974, 0.8102], ["O", 0.0385, 0.3543, 0.6391], ["O", 0.7652, 0.9872, 0.9456], ["Si", 0.7871, 0.2081, 0.8923], ["O", 0.5341, 0.1948, 0.7149], ["Si", 0.8922, 0.9687, 0.9477], ["O", 0.8623, 0.0162, 0.6559], ["O", 0.0838, 0.5684, 0.5889], ["Si", 0.2682, 0.35, 0.7197], ["O", 0.0475, 0.2519, 0.9542], ["O", 0.604, 0.7044, 0.5674], ["Si", 0.7697, 0.7439, 0.6943], ["Si", 0.8182, 0.9634, 0.6933], ["O", 0.1956, 0.4196, 0.7464], ["Si", 0.4781, 0.1107, 0.802], ["Hf", 0.9323, 0.167, 0.8279], ["O", 0.3938, 0.9921, 0.9162], ["O", 0.2046, 0.8888, 0.6136], ["Si", 0.9475, 0.8149, 0.7352], ["Si", 0.0779, 0.4541, 0.7389], ["O", 0.4874, 0.5739, 0.6958], ["O", 0.2962, 0.725, 0.5258], ["Hf", 0.5772, 0.3372, 0.9063], ["O", 0.473, 0.6619, 0.508], ["O", 0.2347, 0.197, 0.5217], ["Si", 0.4937, 0.3293, 0.8328], ["O", 0.3518, 0.3706, 0.4743], ["Hf", 0.7532, 0.4291, 0.846], ["O", 0.1581, 0.5516, 0.9618], ["O", 0.7812, 0.7301, 0.5267], ["Si", 0.136, 0.637, 0.9301], ["O", 0.9197, 0.9227, 0.7158], ["O", 0.9443, 0.46, 0.9189], ["O", 0.9726, 0.7324, 0.608], ["Hf", 0.5641, 0.6024, 0.8727], ["O", 0.395, 0.6119, 0.9608], ["O", 0.1711, 0.3453, 0.5679], ["O", 0.7065, 0.3488, 0.5923], ["Hf", 0.3956, 0.1414, 0.7075], ["O", 0.4867, 0.2347, 0.8047], ["O", 0.5033, 0.482, 0.7592], ["O", 0.4884, 0.7697, 0.6787], ["Hf", 0.1798, 0.2493, 0.8757], ["O", 0.9384, 0.4016, 0.5607], ["O", 0.2929, 0.1978, 0.5944], ["O", 0.5178, 0.599, 0.82], ["O", 0.3204, 0.3545, 0.9817], ["Si", 0.1268, 0.6674, 0.7104], ["Si", 0.7528, 0.0019, 0.4992], ["O", 0.8342, 0.4139, 0.9773], ["O", 0.3645, 0.3364, 0.5468], ["O", 0.9615, 0.2281, 0.5292], ["O", 0.5355, 0.8937, 0.8813], ["O", 0.02, 0.474, 0.7775], ["Si", 0.3956, 0.4144, 0.5131], ["O", 0.9194, 0.9769, 0.8351], ["O", 0.2179, 0.9638, 0.7992], ["O", 0.8369, 0.6965, 0.6604], ["O", 0.2224, 0.2216, 0.8238], ["O", 0.2879, 0.3096, 0.9094], ["O", 0.5702, 0.3901, 0.6983], ["O", 0.0847, 0.1256, 0.6086], ["O", 0.3441, 0.5897, 0.7836], ["O", 0.4672, 0.2894, 0.8742], ["O", 0.5678, 0.9357, 0.9518], ["Hf", 0.1434, 0.8375, 0.6611], ["Si", 0.3007, 0.7016, 0.7733], ["O", 0.7478, 0.4067, 0.9068], ["O", 0.787, 0.3287, 0.5152], ["O", 0.6032, 0.6787, 0.4595], ["Si", 0.9266, 0.1112, 0.5321], ["O", 0.1751, 0.1089, 0.4578], ["O", 0.1163, 0.7572, 0.5594], ["O", 0.8244, 0.1406, 0.7913], ["O", 0.2588, 0.7612, 0.8097], ["Si", 0.0281, 0.4743, 0.8852], ["O", 0.4114, 0.205, 0.6567], ["O", 0.5194, 0.0651, 0.5496], ["O", 0.4047, 0.0474, 0.6092], ["O", 0.6708, 0.2124, 0.9049], ["O", 0.0435, 0.7666, 0.7098], ["Hf", 0.3986, 0.8552, 0.7082], ["Hf", 0.2208, 0.1192, 0.784], ["O", 0.6574, 0.0585, 0.4772], ["O", 0.4298, 0.6689, 0.8888], ["O", 0.9139, 0.9235, 0.9058], ["O", 0.9219, 0.9026, 0.9832], ["O", 0.3774, 0.0913, 0.7756], ["Si", 0.0784, 0.3088, 0.6782], ["O", 0.566, 0.9126, 0.5927], ["Si", 0.4833, 0.4632, 0.7154], ["O", 0.246, 0.1035, 0.6704], ["O", 0.5664, 0.6327, 0.6336], ["O", 0.7079, 0.2623, 0.7299], ["O", 0.659, 0.2512, 0.6569], ["O", 0.372, 0.4095, 0.7093], ["O", 0.3412, 0.1612, 0.9539], ["Si", 0.9492, 0.4141, 0.8073], ["Hf", 0.0594, 0.4215, 0.5907], ["O", 0.663, 0.6823, 0.6976], ["O", 0.7496, 0.7834, 0.9535], ["O", 0.5479, 0.4838, 0.9044], ["O", 0.4167, 0.7974, 0.9456], ["O", 0.8235, 0.1059, 0.5058], ["Si", 0.4703, 0.9756, 0.5777], ["Hf", 0.1659, 0.0537, 0.5076], ["O", 0.4822, 0.2924, 0.9487], ["O", 0.8292, 0.4234, 0.7983], ["Si", 0.446, 0.527, 0.796], ["Hf", 0.05, 0.9396, 0.8111], ["Si", 0.6187, 0.2764, 0.699], ["Si", 0.5428, 0.6192, 0.5896], ["Si", 0.7204, 0.2471, 0.6175], ["O", 0.4456, 0.8315, 0.468], ["O", 0.7434, 0.91, 0.8694], ["O", 0.6744, 0.1535, 0.5911], ["O", 0.2077, 0.0131, 0.5606], ["O", 0.1696, 0.6886, 0.6689], ["Hf", 0.7082, 0.1328, 0.7579], ["O", 0.0887, 0.58, 0.8928], ["O", 0.6077, 0.2474, 0.5287], ["Hf", 0.6608, 0.4157, 0.5467], ["Si", 0.8296, 0.4616, 0.9345], ["O", 0.7473, 0.8634, 0.6857], ["Si", 0.8492, 0.7211, 0.6165], ["O", 0.827, 0.0958, 0.8752], ["O", 0.7333, 0.958, 0.5393], ["O", 0.4195, 0.6362, 0.5789], ["O", 0.2063, 0.6843, 0.744], ["O", 0.7539, 0.0399, 0.7192], ["O", 0.8471, 0.7414, 0.7309], ["O", 0.3406, 0.5242, 0.5229], ["Si", 0.8239, 0.6247, 0.546], ["Si", 0.2434, 0.8705, 0.8297], ["O", 0.0723, 0.559, 0.7147], ["O", 0.025, 0.3645, 0.7138], ["O", 0.6344, 0.706, 0.9101], ["Si", 0.3521, 0.2856, 0.9464], ["O", 0.2187, 0.9082, 0.5015], ["Si", 0.1348, 0.0886, 0.6912], ["Si", 0.3784, 0.6361, 0.5362], ["O", 0.8649, 0.2307, 0.9267], ["O", 0.9526, 0.4757, 0.8479], ["O", 0.4933, 0.227, 0.5892], ["Si", 0.3673, 0.6896, 0.9258], ["Hf", 0.6657, 0.8686, 0.9142], ["O", 0.2357, 0.1094, 0.892], ["Si", 0.9806, 0.1809, 0.9271], ["O", 0.9658, 0.3902, 0.4872], ["O", 0.6129, 0.8313, 0.5049], ["O", 0.1319, 0.8695, 0.8495], ["O", 0.2452, 0.6944, 0.9198], ["Si", 0.706, 0.671, 0.9465], ["Si", 0.2637, 0.2707, 0.5572], ["Hf", 0.676, 0.8362, 0.5655], ["O", 0.5196, 0.4368, 0.5079], ["O", 0.1035, 0.3805, 0.8796], ["O", 0.2596, 0.8678, 0.6899], ["O", 0.6138, 0.3654, 0.8407], ["O", 0.3857, 0.9004, 0.5602], ["O", 0.91, 0.0694, 0.5734], ["O", 0.4214, 0.423, 0.82], ["Hf", 0.9371, 0.1136, 0.6253], ["O", 0.1498, 0.0799, 0.7351], ["O", 0.8213, 0.9236, 0.4731], ["Si", 0.4453, 0.9174, 0.9524], ["O", 0.2183, 0.0025, 0.9562], ["Si", 0.4075, 0.174, 0.6142], ["Si", 0.5525, 0.6648, 0.6766], ["O", 0.0548, 0.72, 0.9445], ["O", 0.7071, 0.5647, 0.8554], ["O", 0.8408, 0.2257, 0.6252], ["O", 0.0619, 0.0926, 0.805]]}, "definitions": "The barrier for holes is the channel's valence edge less the insulator's, and that for electrons is the insulator's conduction edge less the channel's. By our own rule, the glass's valence edge passes over one filled level for every 20 anions, which in oxides usually puts it 0.2 to 0.7 eV under the highest, and with nitrogen can put it further. Its conduction edge passes over up to as many empty levels that are spread over fewer than ten atoms.", "notes_on_the_results": {"caveats": ["The channel has next to no gap in this calculation, and any that the real one has would lower the barrier for electrons."]}, "run_times": ["r²SCAN and HSE06 on the channel's crystal in our DFT code (8 atoms): 59 s on 16 vCPUs (AMD EPYC).", "melt, quench and vibrations of the glass with PET-MAD, 6 runs (111 atoms): 2,100 to 2,562 s each on 4 vCPUs (AMD EPYC).", "r²SCAN relaxation of the glass in our DFT code, 6 runs (111 atoms): 136 to 384 s each on 16 vCPUs (AMD EPYC, Intel Xeon).", "levels of the glass in our DFT code, once with HSE06 and twice with dielectric-dependent PBE0, 6 runs (111 atoms): 381 to 595 s each on 16 vCPUs (AMD EPYC, Intel Xeon).", "melt and quench of the insulator on the channel with PET-MAD, 10 runs (292 atoms): 833 to 1,866 s each on 16 vCPUs (AMD EPYC, Intel Xeon).", "r²SCAN relaxation of the stack in our DFT code, 10 runs (292 atoms): 406 to 2,003 s each on 16 vCPUs (AMD EPYC, Intel Xeon)."]}